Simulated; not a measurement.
{"formula": "SrSn2I6", "space_group": "C2/m", "property": "effective masses", "method": {"name": "r²SCAN+rVV10 without spin–orbit coupling or phonons, as the bare bands' conductivity masses, averaged over each edge's carriers at 300 K", "program": "The DFT code and BoltzTraP2 26.3.1", "known_error": "In our tests against HSE06 with spin–orbit coupling, r²SCAN's mean masses were 8% off for the electrons of 12 semiconductors and 13% off for the holes of nine, which were mostly too light."}, "notes": ["A carrier's mass is the harmonic mean over directions.", "The distance to the next band is the least at one k-point, among the states within 0.1 eV of the edge.", "Spin–orbit coupling on its heavy atoms can change the masses markedly.", "Coordinates of k are in the reciprocal axes of the conventional cell.", "The remaining notes are on the crystal's structure and ground state.", "The gap of a halide in r²SCAN+rVV10 is typically 25 to 35% too narrow, by our tests.", "With spin–orbit coupling a gap in r²SCAN+rVV10 is usually too narrow, so it needn't be nearer the real one than the gap without."], "structure": {"cell": {"a": 19.247, "b": 4.57, "c": 8.811, "beta": 99.65}, "sites": [["Sr", "2a", 0, 0, 0], ["Sn", "4i", 0.3317, 0, 0.6609], ["I", "4i", 0.1725, 0, 0.0878], ["I", "4i", 0.1644, 0, 0.5919], ["I", "4i", 0.4998, 0, 0.7368]], "relaxed_in": "r²SCAN+rVV10", "starting_structure": "a calculated one from the Alexandria database"}, "values": {"electron_mass_mₑ": 0.6, "electron_masses_by_direction_mₑ": {"along b": 0.26, "at 12° from the normal to the ab plane": 1.1, "at 12° from a": 4.1}, "electron_mass_within_layers_mₑ": 0.43, "electron_density_of_states_mass_mₑ": 1.4, "effective_density_of_conduction_states_at_300_K_per_cm3": 4.2e+19, "conduction_bottom_at": "near k = (0.8, 0, −0.44)", "distance_to_the_next_conduction_band_eV": 0.18, "hole_mass_mₑ": 1.6, "hole_masses_by_direction_mₑ": {"at 8° from a": 1.2, "at 8° from the normal to the ab plane": 2.0, "along b": 2.0}, "hole_mass_within_layers_mₑ": 1.8, "hole_density_of_states_mass_mₑ": 3.9, "effective_density_of_valence_states_at_300_K_per_cm3": 1.9e+20, "valence_top_at": "near k = (1.11, 0.11, −0.39)", "distance_to_the_next_valence_band_eV": 0.01}, "ground_state": {"method": "r²SCAN+rVV10", "program": "dft", "energy_above_hull_meV_per_atom": 8, "magnetic_order": "none"}, "run_times": {"this_property": ["r²SCAN+rVV10 single point with band energies, 5 runs (9 atoms, 24 k-points): from 10 s (bands at 50 k-points) to 20 s (bands at 320 k-points) on 16 vCPUs, summing to 75 s.", "r²SCAN+rVV10 single point with band energies, 2 runs (9 atoms, 24 k-points): 11 s (bands at 2 k-points) and 18 s (bands at 14 k-points) on 4 vCPUs (Intel Xeon).", "BoltzTraP2, band interpolation and Boltzmann transport (9 atoms, 4 bands, 558 irreducible k-points): 23 s on 4 vCPUs (AMD EPYC).", "Together these used 23 vCPU-minutes."]}}